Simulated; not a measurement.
{"formula": "Hf2Ni2InBi", "space_group": "I-42d", "property": "quasiparticle band gap", "method": {"name": "G₀W₀ from r²SCAN with the DFT code's correction for the incomplete basis, without phonons or spin–orbit coupling, but for the values that name the coupling", "program": "The DFT code, with the basis correction from", "known_error": "In our tests on 9 compounds of Fe, Co or Ni, G₀W₀ from r²SCAN with the basis correction and the self-energy's diagonal alone missed 9 measured band gaps by 0.3 eV on average (by 35% in the median) and by 0.4 at worst, and was too wide in 8 and too narrow in 1. Spin–orbit coupling was included in 7 of those tests. In our tests on nine simple compounds of Tl, Pb or Bi, with an extrapolated basis, G₀W₀ from r²SCAN was 0.3 eV too wide on average with spin–orbit coupling."}, "notes": ["If the gap lies between d levels of Ni, it is among the least sure in GW, and can change by over 0.5 eV with the functional that GW starts from.", "For the gap with spin–orbit coupling, each band edge is moved as the coupling moves it in r²SCAN.", "Coordinates of k are in the reciprocal axes of the conventional cell."], "caution": "Some of these results are doubtful; see the notes after them.", "structure": {"cell": {"a": 6.136, "c": 12.3}, "sites": [["Hf", "8c", 0, 0, 0.2438], ["Ni", "8d", 0.2511, 0.25, 0.125], ["In", "4a", 0, 0, 0], ["Bi", "4b", 0, 0, 0.5]], "relaxed_in": "r²SCAN", "starting_structure": "a calculated one from the Open Quantum Materials Database"}, "values": {"band_gap_eV": 0.5, "gap_type": "direct, or nearly so", "valence_top_at": "Γ", "conduction_bottom_at": "Γ", "least_direct_gap_eV": 0.5, "numerical_error_eV": 0.25, "quasiparticle_weight_at_valence_top": 0.76, "quasiparticle_weight_at_conduction_bottom": 0.72, "gap_between_the_same_states_in_r²SCAN_eV": 0.4, "gap_between_the_same_states_with_bare_exchange_eV": 1.8, "band_gap_with_spin_orbit_eV": 0.45, "least_direct_gap_with_spin_orbit_eV": 0.45}, "ground_state": {"method": "r²SCAN", "program": "dft", "energy_above_hull_meV_per_atom": 0, "band_gap_eV": 0.41, "band_gap_with_spin_orbit_eV": 0.36, "magnetic_order": "none"}, "notes_on_the_results": {"notes": ["Other k-points, in another valley or along a flat band, lie so near an edge in energy that whether the gap is direct is too close to tell. Taken at face value, the conduction band is 0.03 eV higher at a point near k = (0.11, 0, 1) than at Γ.", "On 64 k-points, with the screening and the empty bands cut off at 100 eV, G₀W₀'s gap is an unconverged 0.84 eV between the final edge states. Extrapolating the mesh, from 32 and 64 points, changes that by 0.00 eV. The DFT code's own correction for the incomplete basis, taken from two further runs on that finer mesh, one without it and one with it and with the program's own choice of bands and screening cutoff, changes it by −0.35 eV. The numerical error is about ±0.25 eV, mostly from the basis. The basis's share of that error isn't measured for this crystal, but is taken as 40% of the correction, and at least 0.25 eV.", "The compact d levels of Ni converge very slowly with the basis in GW, so where they form a band edge, the gap rests on the DFT code's correction for that basis, and may be off by a few tenths of an eV.", "With the coupling, r²SCAN's least direct gap is 0.36 eV. Its bands are taken not to be inverted, since the states on the gap's two sides don't exchange their weights on the elements.", "As is usual, this G₀W₀ takes only the self-energy's diagonal, and linearises the quasiparticle equation. The weights Z are from the runs without the basis correction.", "The DFT code gives the quasiparticle levels and their correction for the basis, and our own scripts extrapolate them in k-points and interpolate them onto a denser mesh of k-points."]}, "run_times": {"this_property": ["G₀W₀@r²SCAN quasiparticle energies with their ground state, 2 runs (12 atoms, 642 bands, 100 eV screening cutoff): 44 s (32 k-points) and 64 s (4×4×4 k-mesh) on 16 vCPUs (Intel Xeon).", "r²SCAN single point with band energies, 3 runs (12 atoms): from 25 s (5×5×5 k-mesh, bands at 1 k-point) to 30 s (5×5×5 k-mesh, bands at 8 k-points) on 4 vCPUs (Intel Xeon), summing to 82 s.", "G₀W₀@r²SCAN quasiparticle energies without the basis correction, with their ground state (12 atoms, 4×4×4 k-mesh, 642 bands, 100 eV screening cutoff): 3.0 min on 16 vCPUs (Intel Xeon).", "G₀W₀@r²SCAN quasiparticle energies with the basis correction, with their ground state (12 atoms, 4×4×4 k-mesh, 456 bands, 100 eV screening cutoff): 2.2 min on 16 vCPUs (Intel Xeon).", "r²SCAN+SOC single point with band energies, 2 runs (12 atoms, 75 k-points): 27 s (with a search for the band edges over many further k-points) and 48 s (bands at 9 k-points) on 16 vCPUs (Intel Xeon).", "Together these used 2.3 vCPU-hours."]}}